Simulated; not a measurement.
{"formula": "PbPo", "space_group": "Fm-3m", "property": "surface energy and band edges", "of": {"face": "(1 1 0)", "termination": "PbPo, with PbPo at 2.34 Å beneath it as cut"}, "method": {"name": "r²SCAN+rVV10 on a slab, with HSE06 for the band edges that are marked so", "program": "dft", "known_error": "In our tests on ten faces, ionisation energies were on average 0.4 eV off in HSE06 and 0.8 in r²SCAN, and up to 1.1 and 1.7 too low (MgO), and seven faces' affinities 0.3 and 0.4 eV off on average, and up to 0.9 and 1.2; the surface energy is untested."}, "notes": ["The cut breaks 12.9 Pb–Po (3.31 Å) bonds per nm², for the two new faces together.", "The remaining notes are on the crystal's structure and ground state.", "Rough estimates, from structures that learned potentials relaxed, put some other structures of this formula higher, and DFT didn't calculate them.", "Nearly all the compounds of Po from which the hull is built are copies of like elements' compounds, so a missing competing phase is likelier than usual.", "Without spin–orbit coupling, the gap in r²SCAN+rVV10 of a compound of Pb, Bi or Po can be far wider than the real one, as it is in PbTe and Bi₂Te₃.", "With spin–orbit coupling a gap in r²SCAN+rVV10 is usually too narrow, so it needn't be nearer the real one than the gap without."], "caution": "Some of these results are doubtful; see the notes after them.", "structure": {"cell": {"a": 6.618}, "sites": [["Pb", "4a", 0, 0, 0], ["Po", "4b", 0.5, 0.5, 0.5]], "relaxed_in": "r²SCAN+rVV10", "starting_structure": "a measured one from the Crystallography Open Database", "slab": {"atoms": 20, "thickness_A": 23.4, "surface_cell": {"a": 4.68, "b": 6.62, "gamma": 90.0}}}, "values": {"surface_energy_J_per_m2": 0.44, "ionisation_energy_eV": 4.58, "electron_affinity_eV": 4.02, "ionisation_energy_hse06_eV": 4.63, "electron_affinity_hse06_eV": 3.98, "gap_at_face_eV": 0.57, "tensile_surface_stress_averaged_over_directions_N_per_m": 0.5, "outer_atoms_move_out_from_slab_middle_A": {"Pb": -0.22, "Po": 0.22}}, "ground_state": {"method": "r²SCAN+rVV10", "program": "dft", "energy_above_hull_meV_per_atom": 0, "magnetic_order": "none"}, "notes_on_the_results": {"notes": ["The values leave out spin–orbit coupling, which takes the crystal's gap from 0.57 to 0.00 eV, and can move both band edges. If it inverts the bands, the real face may have states that cross the gap.", "The slab is bare and stoichiometric. A learned potential (PET-MAD) chose its cut and starting positions, from which r²SCAN+rVV10 relaxed it, with its middle held. A reconstruction may have been missed.", "Another cut of this face gives 0.42 J/m²."]}, "run_times": {"this_property": ["The learned potential PET-MAD, first guess at the structure, which DFT may not use (2 atoms): 11 s on 4 vCPUs (AMD EPYC).", "The learned potential PET-MAD, screening and relaxations of candidate slabs, 3 runs (at most 128 atoms): from 36 s (1 face) to 95 s (8 faces) on 16 vCPUs (AMD EPYC), summing to 2.9 min.", "r²SCAN+rVV10 relaxation in a fixed cell, 3 runs (cell with vacuum): from 57 s (10 atoms, 25 k-points, 4 steps) to 4.1 min (16 atoms, 15 k-points, 5 steps) on 4 vCPUs (AMD EPYC), summing to 6.9 min.", "r²SCAN+rVV10 relaxation in a fixed cell, 6 runs (cell with vacuum): from 38 s (14 atoms, 25 k-points, 3 steps) to 7.9 min (40 atoms, 12 k-points, 5 steps) on 16 vCPUs, summing to 20 min.", "r²SCAN+rVV10 relaxation in a fixed cell (28 atoms, 12 k-points, cell with vacuum, 4 steps): 21 s on one H100 GPU.", "r²SCAN+rVV10 single point, 12 runs: from 5 s (2 atoms, 450 k-points) to 75 s (16 atoms, 24 k-points, cell with vacuum) on 4 vCPUs, summing to 7.2 min.", "r²SCAN+rVV10 single point, 7 runs (cell with vacuum): from 36 s (16 atoms, 24 k-points) to 2.1 min (40 atoms, 15 k-points) on 16 vCPUs, summing to 8.0 min.", "r²SCAN+rVV10 single point with band energies, 2 runs: 2 s (2 atoms, 6×6×6 k-mesh, bands at 1 k-point) and 1.9 min (14 atoms, 36 k-points, bands at 17 k-points, cell with vacuum) on 4 vCPUs.", "r²SCAN+rVV10 single point with band energies, 4 runs (cell with vacuum): from 90 s (20 atoms, 30 k-points, bands at 22 k-points) to 3.5 min (40 atoms, 15 k-points, bands at 14 k-points) on 16 vCPUs (AMD EPYC), summing to 9.2 min.", "HSE06 single point with band energies (2 atoms, 6×6×6 k-mesh, bands at 2 k-points): 9 s on 16 vCPUs (AMD EPYC).", "HSE06 single point, 5 runs (cell with vacuum): from 1.9 min (10 atoms, 16 k-points) to 27 min (28 atoms, 6 k-points) on 16 vCPUs (AMD EPYC), summing to 46 min.", "Together these used 24 vCPU-hours and 21 s of an H100.", "These runs were for 5 cuts of its faces together."]}}